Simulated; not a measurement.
{"formula": "GeS2", "space_group": "Fdd2", "property": "surface energy and band edges", "of": {"face": "(0 1 0)", "terminations": ["S, with S at 1.19 Å and Ge at 2.05 Å beneath it as cut", "Ge, with S at 0.48 Å beneath it as cut"]}, "method": {"name": "r²SCAN+rVV10 on a slab", "program": "dft"}, "notes": ["The cut breaks 4.9 Ge–S (2.23 Å) bonds per nm², for the two new faces together.", "The slab's two sides differ, so its energy and stress are their means, and any pair of numbers is in the order of the terminations.", "The slab is bare and stoichiometric. A learned potential (PET-OMat) chose its cut.", "The remaining notes are on the crystal's structure and ground state.", "The gap in r²SCAN+rVV10 is typically 20 to 30% too narrow, by our tests."], "caution": "Some of these results are doubtful; see the notes after them.", "values": {"mean_surface_energy_J_per_m2": null, "ionisation_energy_eV": null, "electron_affinity_eV": null}, "structure": {"cell": {"a": 11.762, "b": 22.525, "c": 6.885}, "sites": [["Ge", "8a", 0, 0, 0], ["Ge", "16b", 0.1243, 0.1124, 0.2664], ["S", "16b", 0.0497, 0.4258, 0.3032], ["S", "16b", 0.0595, 0.3716, 0.8174], ["S", "16b", 0.0907, 0.2712, 0.4115]], "relaxed_in": "r²SCAN+rVV10", "starting_structure": "a calculated one from the Materials Project", "slab": {"atoms": 54, "thickness_A": 33.8, "surface_cell": {"a": 6.81, "b": 6.81, "gamma": 60.7}}}, "ground_state": {"method": "r²SCAN+rVV10", "program": "dft", "energy_above_hull_meV_per_atom": 6, "magnetic_order": "none"}, "notes_on_the_results": {"notes": ["As cut, the slab has an electric field inside, from a polar cut or from charge that passes between its sides, and it wasn't relaxed. Another termination of this face needn't have one. Such a field tilts a slab's levels, and makes its energy depend on its thickness. So its figures are unreliable, and none is given as a value.", "The remaining notes are on the crystal's structure and ground state.", "The crystal's relaxation began in space group P1 with 18 atoms in the primitive cell, and ended within 0.03 Å of the higher symmetry of space group Fdd2.", "The crystal lies 6 meV per atom above another structure of this formula, a measured one (COD 1528803) in space group I-42d."], "on_the_method": {"known_error": "None applies, since it gives no value."}}, "run_times": {"this_property": ["The learned potential PET-OMat, first guess at the structure, which DFT may not use (18 atoms): 10 s on 4 vCPUs (AMD EPYC).", "The learned potential PET-OMat, screening and relaxations of candidate slabs, 4 runs (at most 128 atoms): from 73 s (1 face) to 9.4 min (13 faces) on 16 vCPUs (AMD EPYC), summing to 16 min.", "r²SCAN+rVV10 single point, 28 runs: from 7 s (18 atoms, 30 k-points) to 9.9 min (108 atoms, 25 k-points, cell with vacuum) on 16 vCPUs (Intel Xeon), summing to 59 min.", "r²SCAN+rVV10 relaxation in a fixed cell, 6 runs (cell with vacuum): from 61 s (54 atoms, 6 k-points, 8 steps) to 4.8 min (108 atoms, 6 k-points, 10 steps) on 16 vCPUs (Intel Xeon), summing to 16 min.", "r²SCAN+rVV10 single point with band energies, 4 runs: from 9 s (18 atoms, 24 k-points, bands at 1 k-point) to 4.5 min (108 atoms, 6 k-points, bands at 17 k-points, cell with vacuum) on 16 vCPUs (Intel Xeon), summing to 11 min.", "r²SCAN+rVV10 single point with band energies (18 atoms, 18 k-points, bands at 1 k-point): 31 s on 4 vCPUs (Intel Xeon).", "HSE06 single point with band energies (18 atoms, 24 k-points, bands at 4 k-points): 48 s on 32 vCPUs (Intel Xeon).", "HSE06 single point, 2 runs (4 k-points, cell with vacuum): 64 s (36 atoms) and 6.5 min (72 atoms) on 16 vCPUs (Intel Xeon).", "Together these used 30 vCPU-hours.", "These runs were for 5 cuts of its faces together."]}}